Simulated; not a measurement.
{"formula": "Sn2SiSe4", "space_group": "P2_1/c", "property": "spin–orbit splittings at the band edges", "method": {"name": "r²SCAN with spin–orbit coupling", "program": "dft", "known_error": "In our tests on 11 semiconductors with no atom heavier than tellurium, r²SCAN's split-off energies were typically 5% under the measured ones (in Carrier and Wei, arXiv:cond-mat/0403409), while its gaps are usually too narrow, and its spin splittings have had only one test against measurement (Sakano et al., arXiv:1205.3005)."}, "notes": ["The bands, and so the gap, were made self-consistent with spin–orbit coupling, with no atom moved.", "The crystal has an inversion, which with time reversal keeps every level twofold, so no band's spins are split.", "Coordinates of k are in the reciprocal axes of the conventional cell.", "The remaining notes are on the crystal's structure and ground state.", "The gap in r²SCAN+rVV10 is typically 20 to 30% too narrow, by our tests."], "structure": {"cell": {"a": 8.641, "b": 7.199, "c": 13.402, "beta": 108.8}, "sites": [["Sn", "4e", 0.0608, 0.1316, 0.3652], ["Sn", "4e", 0.4446, 0.6411, 0.1268], ["Si", "4e", 0.2946, 0.7466, 0.85], ["Se", "4e", 0.1369, 0.7221, 0.9581], ["Se", "4e", 0.2241, -0.0068, 0.2339], ["Se", "4e", 0.2408, 0.4844, 0.2572], ["Se", "4e", 0.4332, 0.2282, 0.5573]], "relaxed_in": "r²SCAN+rVV10", "starting_structure": "a guess, made by putting other elements into another crystal's structure, and relaxing or resizing it with learned potentials"}, "values": {"r²SCAN_gap_without_the_coupling_eV": 1.52, "r²SCAN_gap_with_the_coupling_eV": 1.49, "valence_top_at": "Γ", "conduction_bottom_at": "near k = (0.21, 0, −0.38)", "valence_spin_splitting_meV": 0, "valence_spin_splitting_coefficient_α_eV_Å": 0, "conduction_spin_splitting_meV": 0, "conduction_spin_splitting_coefficient_α_eV_Å": 0}, "ground_state": {"method": "r²SCAN+rVV10", "program": "dft", "energy_above_hull_meV_per_atom": 4, "magnetic_order": "none"}, "notes_on_the_results": {"notes": ["Without the coupling, neither edge is a threefold level that lies clear of the other bands, so no split-off energy is given."]}, "run_times": {"this_property": ["r²SCAN single point (28 atoms, 12 k-points): 20 s on 4 vCPUs (AMD EPYC).", "r²SCAN single point (28 atoms, 48 k-points): 14 s on 16 vCPUs (AMD EPYC).", "r²SCAN single point with band energies, 2 runs (28 atoms, 12 k-points): 19 s (bands at 31 k-points) and 29 s (bands at 60 k-points) on 16 vCPUs (AMD EPYC).", "r²SCAN+SOC single point with band energies (28 atoms, 12 k-points, with a search for the band edges over many further k-points): 34 s on 16 vCPUs (AMD EPYC).", "Together these used 27 vCPU-minutes."]}}